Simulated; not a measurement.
{"material": "Li5Ni3N3", "structure_type": "space group P-62m", "space_group": "P-62m (189)", "method": "Plane-wave PAW DFT, on a perfect, fully ordered crystal. r²SCAN, PBEsol and RPBE each relaxed it at 0 K within its space group, and searched its primitive cell for a lower electronic or magnetic state. Each keeps its own lattice. The main method is r²SCAN, whose lattice and moments any further method takes, with no such search. Spin–orbit coupling is left out unless it's named. The linearised Boltzmann equation was solved with harmonic phonons and their couplings from density-functional perturbation theory. It leaves out thermal expansion, anharmonicity, defects, and scattering by other electrons or by spins. A mean resistivity is that of the mean conductivity. A mean free path is the Fermi surface's ρλ over the resistivity, unless it's weighted by the current.", "lab_check": "This method missed its lab check. At room temperature the main method differed from the measured phonon-limited resistivities of 10 compounds by a factor of 1.6 on average (7 too low). Studies of one compound can differ by 70%. It differed from 16 less certain values, most of which include defects' resistance, by a factor of 1.9 on average (15 too low).", "conventional_cell_by_method": {"r²SCAN": {"a_A": 6.475, "c_A": 3.4421}, "PBEsol": {"a_A": 6.4488, "c_A": 3.4331}, "RPBE": {"a_A": 6.6441, "c_A": 3.4885}}, "primitive_cell_in_r²SCAN": {"vectors_A": [[6.475, 0.0, 0.0], [-3.2375, 5.6076, 0.0], [0.0, 0.0, 3.4421]], "fractional_sites": [["Li", 0.3333, 0.6667, 0.0], ["Li", 0.6667, 0.3333, 0.0], ["Li", 0.2634, 0.0, 0.0], ["Li", 0.0, 0.2634, 0.0], ["Li", 0.7366, 0.7366, 0.0], ["Ni", 0.6329, 0.0, 0.5], ["Ni", 0.0, 0.6329, 0.5], ["Ni", 0.3671, 0.3671, 0.5], ["N", 0.634, 0.0, 0.0], ["N", 0.0, 0.634, 0.0], ["N", 0.366, 0.366, 0.0]]}, "by_method": {"r²SCAN": {"resistivity_uohm_cm": {"295 K": {"along a": 51.1, "along c": 0.926, "mean": 2.68}, "373 K": {"along a": 70.2, "along c": 1.27, "mean": 3.68}, "673 K": {"along a": 144.0, "along c": 2.6, "mean": 7.53}}, "at_295_K": {"mean_free_path_nm": {"along a": 40.8, "along c": 42.9}, "current_weighted_mean_free_path_nm": {"along a": 43.3, "along c": 43.8}}, "on_the_0_K_Fermi_surface": {"electron_phonon_coupling": 0.0803, "transport_coupling": {"along a": 0.0835, "along c": 0.0756}, "log_mean_phonon_meV": 31.8, "squared_plasma_energy_eV2": {"along a": 1.51, "along c": 75.3}}}, "PBEsol": {"resistivity_uohm_cm": {"295 K": {"along a": 54.0, "along c": 1.1, "mean": 3.17}, "373 K": {"along a": 73.8, "along c": 1.49, "mean": 4.31}, "673 K": {"along a": 149.0, "along c": 3.05, "mean": 8.78}}, "at_295_K": {"mean_free_path_nm": {"along a": 33.8, "along c": 36.0}, "current_weighted_mean_free_path_nm": {"along a": 36.2, "along c": 36.7}}, "on_the_0_K_Fermi_surface": {"electron_phonon_coupling": 0.0906, "transport_coupling": {"along a": 0.096, "along c": 0.0839}, "log_mean_phonon_meV": 29.4, "squared_plasma_energy_eV2": {"along a": 1.68, "along c": 72.3}}}, "RPBE": {"resistivity_uohm_cm": {"295 K": {"along a": 58.5, "along c": 1.04, "mean": 3.0}, "373 K": {"along a": 79.8, "along c": 1.41, "mean": 4.09}, "673 K": {"along a": 162.0, "along c": 2.89, "mean": 8.37}}, "at_295_K": {"mean_free_path_nm": {"along a": 37.5, "along c": 40.5}, "current_weighted_mean_free_path_nm": {"along a": 41.5, "along c": 41.1}}, "on_the_0_K_Fermi_surface": {"electron_phonon_coupling": 0.079, "transport_coupling": {"along a": 0.0814, "along c": 0.0719}, "log_mean_phonon_meV": 29.7, "squared_plasma_energy_eV2": {"along a": 1.32, "along c": 66.0}}}}, "mean_resistivity_at_295_K": {"range_across_methods_as_percent_of_their_mean": 17.0, "over_copper's_in_the_same_functional": {"r²SCAN": 1.62, "PBEsol": 1.96, "RPBE": 1.61}}, "convergence_in_r²SCAN_at_295_K": {"meshes": {"electrons": [12, 12, 16], "phonons": [3, 3, 4], "scattering": [12, 12, 16]}, "compared_with": "only a scattering mesh of half the divisions", "largest_change_of_the_resistivity_along_an_axis_percent": -0.2}, "run_times": ["r²SCAN relaxation of the crystal, with a search for lower electronic states, in the DFT code (11 atoms): 354 s on 32 vCPUs (Intel Xeon).", "PBEsol relaxation of the crystal, with a search for lower electronic states, in the DFT code (11 atoms): 79 s on 32 vCPUs (Intel Xeon).", "RPBE relaxation of the crystal, with a search for lower electronic states, in the DFT code (11 atoms): 185 s on 32 vCPUs (Intel Xeon).", "r²SCAN phonons and phonon-limited resistivity, in the DFT code (11 atoms): 7,739 s on 32 vCPUs (AMD EPYC 9755).", "PBEsol phonons and phonon-limited resistivity, in the DFT code (11 atoms): 2,530 s on 32 vCPUs (AMD EPYC).", "RPBE phonons and phonon-limited resistivity, in the DFT code, 2 runs (11 atoms): 217 to 260 s each on one H100.", "r²SCAN phonons and phonon-limited resistivity, in the DFT code (11 atoms): 374 s on one H100.", "PBEsol phonons and phonon-limited resistivity, in the DFT code (11 atoms): 273 s on one H100."]}